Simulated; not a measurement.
{"material": "amorphous Hf₀.₈Mg₀.₂O₁.₁N₀.₄₇ on GaN", "family": "amorphous insulators on GaN and silicon carbide", "design": {"channel": "GaN", "host": "Hf", "guest": "Mg", "share": 0.2, "nitrogen": 0.3}, "what": "one cell of amorphous Hf₀.₈Mg₀.₂O₁.₁N₀.₄₇", "formula": "Hf32Mg8N18O45", "method": "Quenched from the melt with the learned potential PET-MAD, which also gave the vibrations, and relaxed with its cell in r²SCAN (our DFT code). The gap with vibrations is from one snapshot, so its difference from the gap at rest is noisy. A gap is at Γ. It passes over one filled level for every 20 anions, and up to as many empty ones that are spread over fewer than ten atoms. The optical permittivity is from r²SCAN in VASP.", "check_against_measurements": {"summary": "Barriers for holes were compared with 18 photoemission values from three groups, mostly of simple oxides on GaN. A change of insulator within one group's values was 0.63 eV off, against 1.03 eV for predicting no change, but among the metal oxides alone it was hardly better than predicting no change. Barriers for electrons failed the same check (1.6 eV off, no better than no change), and oxynitrides, the interface's own dipole and the other properties are unchecked.", "properties": {"barrier for holes": {"bar": "missed, with an error in a change of 0.63 eV, where 0.5 was allowed and predicting no change gives 1.03", "least_change_taken_as_resolved": "0.65 eV"}}, "failed": {"barrier for electrons": "an error in a change of 1.63 eV, against a bar of 0.50 and 1.60 for predicting no change"}}, "known_limit": "Against 12 measured cases on GaN and SiC, ten of this method's conduction edges were within about 0.8 eV, as often high as low. MgO's was about 3 eV too low, and that of an oxide of Al and Ti 1.5 eV too high. So a change in the barrier for electrons between insulators was no better than predicting none.", "caveats": ["By our own rule, a cell is partly crystallised if its cations' strongest Bragg peak is over half a perfect crystal's. Glassy ones have 0.15 to 0.4 of it, and some lie between.", "The hybrid's gaps of these glasses can miss those of real films by about 2 eV either way. Silica's is 9.9 eV against a measured 8.9 (Afanas'ev and Stesmans, 2000), and MgO's barriers on GaN are 2.3 eV for holes and 0.1 for electrons, against a measured 1.2 and 2.8 (Supardan and colleagues, 2019)."], "quench_ps": 14.4, "partly_crystallised": false, "density_g_cm3": 8.555, "optical_permittivity_zz": 4.73, "gap_ev": {"r2scan": 3.442, "hse06": 4.289, "dielectric_dependent_pbe0": 4.722, "dielectric_dependent_pbe0_with_vibrations": 4.57}, "cations": {"Hf": {"anions_around": 5.875, "median_bond_angstrom": 2.111}, "Mg": {"anions_around": 4.625, "median_bond_angstrom": 2.023}}, "largest_force_left_ev_angstrom": 0.025, "structure_from_learned_potential": {"lattice_angstrom": [[11.004, 0.0, 0.0], [0.0, 11.004, 0.0], [0.0, 0.0, 11.004]], "sites_fractional": [["Hf", 0.1621, 0.3964, 0.3558], ["O", 0.9912, 0.6998, 0.8306], ["Hf", 0.7056, 0.1212, 0.0958], ["Mg", 0.7987, 0.6141, 0.1619], ["Hf", 0.854, 0.9283, 0.9339], ["Hf", 0.0329, 0.2595, 0.789], ["O", 0.0595, 0.244, 0.9707], ["N", 0.4759, 0.0261, 0.8332], ["N", 0.0562, 0.4318, 0.7497], ["N", 0.8766, 0.908, 0.7345], ["O", 0.1723, 0.7488, 0.0735], ["N", 0.2551, 0.2445, 0.4016], ["Hf", 0.3975, 0.8827, 0.3074], ["O", 0.7343, 0.7675, 0.2547], ["Hf", 0.4724, 0.3838, 0.0333], ["O", 0.6994, 0.0617, 0.6106], ["N", 0.5496, 0.4168, 0.2214], ["Hf", 0.6387, 0.9743, 0.77], ["O", 0.3309, 0.0313, 0.6428], ["Hf", 0.3476, 0.607, 0.4864], ["Hf", 0.9177, 0.515, 0.8353], ["Hf", 0.8948, 0.0437, 0.5872], ["Mg", 0.4237, 0.0168, 0.0195], ["O", 0.6972, 0.337, 0.6791], ["O", 0.6294, 0.18, 0.2602], ["O", 0.8832, 0.5373, 0.6352], ["Mg", 0.306, 0.7179, 0.9514], ["O", 0.8284, 0.9814, 0.1316], ["O", 0.3872, 0.2341, 0.1512], ["Mg", 0.684, 0.8398, 0.4043], ["Mg", 0.1359, 0.6763, 0.2437], ["Hf", 0.4894, 0.5993, 0.2085], ["O", 0.0292, 0.7276, 0.6013], ["Mg", 0.0067, 0.6955, 0.0224], ["Hf", 0.6483, 0.1047, 0.4355], ["Hf", 0.16, 0.819, 0.4759], ["O", 0.8598, 0.2136, 0.18], ["O", 0.2631, 0.0831, 0.9609], ["O", 0.8456, 0.7715, 0.0403], ["Hf", 0.9546, 0.0641, 0.2851], ["Hf", 0.7157, 0.3521, 0.2894], ["O", 0.549, 0.9562, 0.388], ["Hf", 0.3916, 0.8609, 0.7155], ["O", 0.4792, 0.7896, 0.1701], ["N", 0.1278, 0.3768, 0.172], ["Hf", 0.7172, 0.266, 0.8466], ["O", 0.8225, 0.4446, 0.1782], ["O", 0.0237, 0.109, 0.4473], ["O", 0.1722, 0.1838, 0.7001], ["N", 0.3572, 0.5456, 0.0894], ["Hf", 0.1465, 0.934, 0.1092], ["Hf", 0.0787, 0.8512, 0.7657], ["O", 0.2609, 0.9671, 0.4197], ["N", 0.7135, 0.4529, 0.4447], ["N", 0.8552, 0.358, 0.9114], ["O", 0.0149, 0.3973, 0.4778], ["O", 0.3182, 0.9653, 0.1636], ["Hf", 0.9523, 0.3522, 0.0849], ["O", 0.3393, 0.4669, 0.348], ["O", 0.276, 0.7487, 0.334], ["N", 0.5095, 0.6707, 0.3925], ["Hf", 0.2161, 0.2174, 0.0787], ["Hf", 0.8397, 0.356, 0.558], ["N", 0.3033, 0.3357, 0.9403], ["N", 0.0487, 0.8994, 0.2667], ["O", 0.6776, 0.8499, 0.9086], ["O", 0.2501, 0.4881, 0.6024], ["O", 0.0159, 0.5184, 0.9955], ["O", 0.5786, 0.9935, 0.1001], ["Hf", 0.6507, 0.8201, 0.0992], ["N", 0.2905, 0.7621, 0.5859], ["Hf", 0.8487, 0.7278, 0.6745], ["Hf", 0.2022, 0.1101, 0.5208], ["O", 0.9694, 0.6548, 0.2002], ["Hf", 0.3377, 0.1466, 0.7906], ["N", 0.5243, 0.4656, 0.8721], ["Hf", 0.4246, 0.2986, 0.3194], ["O", 0.6156, 0.2613, 0.0046], ["N", 0.7563, 0.0888, 0.9038], ["O", 0.7939, 0.2286, 0.4296], ["Hf", 0.595, 0.633, 0.8885], ["O", 0.8111, 0.9872, 0.4072], ["O", 0.0929, 0.1077, 0.1654], ["Hf", 0.3687, 0.4636, 0.7587], ["O", 0.523, 0.2371, 0.4635], ["O", 0.0385, 0.9264, 0.9438], ["O", 0.4149, 0.2891, 0.7107], ["N", 0.6249, 0.6313, 0.0703], ["Mg", 0.8984, 0.8153, 0.217], ["O", 0.0846, 0.9537, 0.6025], ["N", 0.4831, 0.531, 0.6111], ["Hf", 0.0726, 0.5358, 0.5897], ["O", 0.5656, 0.8465, 0.6663], ["O", 0.7573, 0.6286, 0.8001], ["Hf", 0.2087, 0.4816, 0.0038], ["O", 0.1429, 0.5951, 0.4184], ["O", 0.7471, 0.7363, 0.5302], ["N", 0.9032, 0.2031, 0.6717], ["Mg", 0.5423, 0.3477, 0.5995], ["O", 0.4524, 0.7401, 0.8562], ["O", 0.2528, 0.575, 0.8544], ["Hf", 0.6243, 0.5963, 0.5112], ["O", 0.2431, 0.8504, 0.8341]]}, "structure_after_r2scan": {"lattice_angstrom": [[11.073, 0.063, 0.112], [0.063, 11.404, 0.205], [0.112, 0.205, 10.577]], "sites_fractional": [["Hf", 0.1719, 0.3966, 0.3542], ["O", 0.99, 0.7035, 0.8281], ["Hf", 0.7172, 0.1062, 0.0934], ["Mg", 0.8222, 0.5915, 0.2658], ["Hf", 0.8616, 0.9152, 0.9104], ["Hf", 0.0399, 0.2661, 0.7865], ["O", 0.0663, 0.2418, 0.9726], ["N", 0.4754, 0.0253, 0.8366], ["N", 0.0566, 0.4345, 0.7481], ["N", 0.8541, 0.901, 0.7119], ["O", 0.1468, 0.7767, 0.0685], ["N", 0.254, 0.2375, 0.3859], ["Hf", 0.3984, 0.8894, 0.2978], ["O", 0.7419, 0.7614, 0.2725], ["Hf", 0.4909, 0.3506, 0.022], ["O", 0.6928, 0.0922, 0.6316], ["N", 0.5412, 0.4068, 0.1992], ["Hf", 0.6352, 0.9694, 0.7711], ["O", 0.3267, 0.0292, 0.6369], ["Hf", 0.3393, 0.6159, 0.498], ["Hf", 0.9117, 0.5087, 0.8343], ["Hf", 0.891, 0.0493, 0.5896], ["Mg", 0.4427, 0.0415, 0.0307], ["O", 0.6981, 0.352, 0.6699], ["O", 0.6226, 0.1812, 0.258], ["O", 0.8853, 0.5383, 0.627], ["Mg", 0.307, 0.7158, 0.9691], ["O", 0.8459, 0.9867, 0.1508], ["O", 0.3963, 0.2055, 0.1453], ["Mg", 0.6841, 0.8527, 0.4168], ["Mg", 0.1601, 0.6768, 0.236], ["Hf", 0.4734, 0.5916, 0.2064], ["O", 0.0258, 0.7261, 0.5838], ["Mg", 0.996, 0.6846, 0.0301], ["Hf", 0.6415, 0.1093, 0.4395], ["Hf", 0.1449, 0.8419, 0.4588], ["O", 0.8482, 0.2212, 0.1748], ["O", 0.2637, 0.0969, 0.9513], ["O", 0.8546, 0.7855, 0.0455], ["Hf", 0.9658, 0.0476, 0.2815], ["Hf", 0.7127, 0.3487, 0.2712], ["O", 0.5448, 0.9645, 0.3874], ["Hf", 0.3901, 0.8617, 0.7175], ["O", 0.483, 0.7824, 0.1793], ["N", 0.1213, 0.3641, 0.1741], ["Hf", 0.7504, 0.2382, 0.8124], ["O", 0.8228, 0.4496, 0.1665], ["O", 0.0176, 0.1176, 0.4489], ["O", 0.1759, 0.1922, 0.6884], ["N", 0.3039, 0.5882, 0.1285], ["Hf", 0.1712, 0.9483, 0.0302], ["Hf", 0.1064, 0.8258, 0.7467], ["O", 0.26, 0.9765, 0.4084], ["N", 0.7325, 0.4737, 0.4117], ["N", 0.8615, 0.3465, 0.9004], ["O", 0.0191, 0.3997, 0.4731], ["O", 0.3253, 0.9517, 0.1385], ["Hf", 0.9477, 0.3468, 0.08], ["O", 0.3529, 0.4489, 0.3566], ["O", 0.2763, 0.7616, 0.3476], ["N", 0.4979, 0.6557, 0.3894], ["Hf", 0.2161, 0.2202, 0.0913], ["Hf", 0.839, 0.3653, 0.5423], ["N", 0.3032, 0.3498, 0.9625], ["N", 0.0241, 0.8888, 0.3271], ["O", 0.6773, 0.8392, 0.906], ["O", 0.2485, 0.4945, 0.6145], ["O", 0.0105, 0.515, 0.9964], ["O", 0.5936, 0.9821, 0.1082], ["Hf", 0.6569, 0.8023, 0.1046], ["N", 0.266, 0.7644, 0.6162], ["Hf", 0.851, 0.726, 0.6674], ["Hf", 0.1954, 0.1102, 0.514], ["O", 0.9822, 0.6523, 0.2195], ["Hf", 0.3421, 0.1403, 0.7779], ["N", 0.5115, 0.4778, 0.8882], ["Hf", 0.4276, 0.2875, 0.3176], ["O", 0.6244, 0.2386, 0.9777], ["N", 0.7668, 0.0692, 0.9021], ["O", 0.7785, 0.2425, 0.4288], ["Hf", 0.5926, 0.6341, 0.8862], ["O", 0.7981, 0.0022, 0.4266], ["O", 0.1031, 0.0762, 0.1513], ["Hf", 0.3599, 0.4663, 0.7751], ["O", 0.5204, 0.2437, 0.4727], ["O", 0.0395, 0.9454, 0.8932], ["O", 0.4143, 0.2939, 0.7301], ["N", 0.6148, 0.6334, 0.0713], ["Mg", 0.9059, 0.8107, 0.2215], ["O", 0.0813, 0.9561, 0.6066], ["N", 0.4812, 0.5314, 0.6189], ["Hf", 0.0718, 0.538, 0.5816], ["O", 0.5583, 0.8676, 0.6488], ["O", 0.7609, 0.6246, 0.8026], ["Hf", 0.2017, 0.4868, 0.0238], ["O", 0.163, 0.5789, 0.4104], ["O", 0.7294, 0.7282, 0.5362], ["N", 0.8996, 0.2093, 0.6786], ["Mg", 0.5342, 0.3518, 0.6102], ["O", 0.4489, 0.7386, 0.853], ["O", 0.2484, 0.5821, 0.867], ["Hf", 0.6201, 0.5911, 0.5047], ["O", 0.2499, 0.8655, 0.8592]]}, "run_times": ["r²SCAN and HSE06 on the channel's crystal in our DFT code (4 atoms): 11 s on 16 vCPUs (Intel Xeon).", "melt, quench and vibrations of the glass with PET-MAD, 6 runs (103 atoms): 2,665 to 5,043 s each on 4 vCPUs (AMD EPYC).", "r²SCAN relaxation of the glass in our DFT code, 6 runs (103 atoms): 160 to 564 s each on 16 vCPUs (AMD EPYC, Intel Xeon).", "levels of the glass in our DFT code, once with HSE06 and twice with dielectric-dependent PBE0, 6 runs (103 atoms): 505 to 885 s each on 16 vCPUs (AMD EPYC, Intel Xeon).", "melt and quench of the insulator on the channel with PET-MAD, 10 runs (291 atoms): 1,194 to 2,089 s each on 16 vCPUs (AMD EPYC).", "r²SCAN relaxation of the stack in our DFT code, 10 runs (381 atoms): 440 to 851 s each on 16 vCPUs (AMD EPYC, Intel Xeon)."]}